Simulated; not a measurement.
{"formula": "C12H16N2O", "space_group": "P-1", "property": "Bader charges", "method": {"name": "r²SCAN+rVV10, with Bader's analysis of the density", "program": "our DFT code", "known_error": "In our tests on over 100 crystals, our DFT code's and VASP's mean charges of an element differed by 0.01 e in the median, and by about 0.3 e at most, in perchlorates, where our DFT code's match a calculation with all the electrons."}, "notes": ["Sites are numbered by element in the order of the structure's list, and are given only where an element's atoms differ by 0.05 e or more.", "A Bader charge is not an oxidation state: in a salt it's usually smaller, and in an alloy it also counts how the atoms share the space.", "Our own script averages the atoms' charges, and gives any maximum of the density on a bond between two like atoms of a non-metal or metalloid to those atoms.", "The remaining notes are on the crystal's structure and ground state.", "In a crystal of molecules, the gap in r²SCAN+rVV10 was typically 35 to 45% narrower than by G₀W₀ in our tests."], "values": {"mean_charges_e": {"C": 0.15, "H": 0.07, "O": -1.23, "N": -0.87}, "charges_of_unlike_sites_e": {"C1": -0.02, "C2": -0.03, "C3": -0.05, "C4": 0.31, "C5": 0.39, "C6": 0.5, "C7": -0.06, "C8": -0.05, "C9": -0.04, "C10": -0.05, "C11": 0.91, "C12": -0.04, "H1": 0.05, "H2": 0.04, "H3": 0.04, "H4": 0.05, "H5": 0.04, "H6": 0.05, "H7": 0.07, "H8": 0.08, "H9": 0.04, "H10": 0.05, "H11": 0.52, "H12": 0.01, "H13": 0.04, "H14": 0.03, "H15": 0.05, "H16": 0.06, "N1": -0.82, "N2": -0.92}, "mean_basin_volumes_Å3": {"C": 10.3, "H": 6.5, "O": 15.7, "N": 10.9}}, "structure": {"cell": {"a": 5.443, "b": 10.053, "c": 10.087, "alpha": 82.5, "beta": 77.35, "gamma": 88.14}, "sites": [["C", "2i", 0.0183, 0.3373, 0.3172], ["C", "2i", -0.0101, 0.2809, 0.809], ["C", "2i", 0.0672, 0.3438, 0.9073], ["C", "2i", 0.1422, 0.8725, 0.3835], ["C", "2i", 0.1366, 0.2887, 0.6752], ["C", "2i", 0.2264, 0.242, 0.3372], ["C", "2i", 0.2754, 0.9552, 0.8883], ["C", "2i", 0.2909, 0.4158, 0.8758], ["C", "2i", 0.3607, 0.3629, 0.6432], ["C", "2i", 0.3903, 0.1965, 0.2264], ["C", "2i", 0.4232, 0.9037, 0.7606], ["C", "2i", 0.4354, 0.425, 0.7427], ["H", "2i", -0.0041, 0.4135, 0.3867], ["H", "2i", -0.0501, 0.3355, 1.01], ["H", "2i", 0.0523, 0.3858, 0.212], ["H", "2i", 0.0857, 0.9598, 0.3198], ["H", "2i", 0.0769, 0.9295, 0.9019], ["H", "2i", 0.1842, 0.7747, 0.1637], ["H", "2i", 0.1607, 0.7164, 0.6609], ["H", "2i", 0.1822, 0.9037, 0.4759], ["H", "2i", 0.3138, 0.8283, 0.3289], ["H", "2i", 0.2849, 0.0647, 0.875], ["H", "2i", 0.3733, 0.1252, 0.4822], ["H", "2i", 0.3408, 0.9148, 0.9801], ["H", "2i", 0.3641, 0.2354, 0.1251], ["H", "2i", 0.3501, 0.465, 0.9529], ["H", "2i", 0.3898, 0.5193, 0.2841], ["H", "2i", 0.4766, 0.3704, 0.5404], ["O", "2i", 0.3763, 0.9523, 0.6479], ["N", "2i", 0.056, 0.2283, 0.5757], ["N", "2i", 0.2455, 0.1996, 0.4662]], "relaxed_in": "r²SCAN+rVV10", "starting_structure": "a measured one from the Crystallography Open Database"}, "ground_state": {"method": "r²SCAN+rVV10", "program": "our DFT code", "energy_above_hull_meV_per_atom": 179, "magnetic_order": "none"}, "notes_on_the_results": {"notes": ["The remaining notes are on the crystal's structure and ground state.", "Its volume ends 7% smaller than in the measured structure from which it began. The calculation leaves out thermal and zero-point expansion."]}, "run_times": {"this_property": ["Our DFT code, r²SCAN+rVV10 single point with Bader charges (62 atoms, 84 k-points): 32 s on 16 vCPUs (AMD EPYC)."]}}